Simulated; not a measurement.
{"formula": "RbPdPSe4", "space_group": "I4/mcm", "property": "spin–orbit splittings at the band edges", "method": {"name": "r²SCAN with spin–orbit coupling", "program": "dft", "known_error": "In our tests on 11 semiconductors with no atom heavier than tellurium, r²SCAN's split-off energies were typically 5% under the measured ones (in Carrier and Wei, arXiv:cond-mat/0403409), while its gaps are usually too narrow, and its spin splittings have had only one test against measurement (Sakano et al., arXiv:1205.3005)."}, "notes": ["The bands, and so the gap, were made self-consistent with spin–orbit coupling, with no atom moved.", "The crystal has an inversion, which with time reversal keeps every level twofold, so no band's spins are split.", "Coordinates of k are in the reciprocal axes of the conventional cell.", "The remaining notes are on the crystal's structure and ground state.", "The gap in r²SCAN+rVV10 is typically 20 to 30% too narrow, by our tests."], "structure": {"cell": {"a": 8.287, "c": 13.021}, "sites": [["Rb", "4a", 0, 0, 0.25], ["Pd", "4d", 0, 0.5, 0], ["P", "4b", 0, 0.5, 0.25], ["Se", "16l", 0.1421, 0.6421, 0.1377]], "relaxed_in": "r²SCAN+rVV10", "starting_structure": "a calculated one, made by putting other elements into a structure from the Materials Project or the Crystallography Open Database and relaxing it with the learned potential PET-OMat"}, "values": {"r²SCAN_gap_without_the_coupling_eV": 1.36, "r²SCAN_gap_with_the_coupling_eV": 1.35, "valence_top_at": "zone-boundary point k = (0, 0, 1)", "conduction_bottom_at": "zone-boundary point k = (0.5, 0.5, 0)", "valence_spin_splitting_meV": 0, "valence_spin_splitting_coefficient_α_eV_Å": 0, "conduction_spin_splitting_meV": 0, "conduction_spin_splitting_coefficient_α_eV_Å": 0}, "ground_state": {"method": "r²SCAN+rVV10", "program": "dft", "energy_above_hull_meV_per_atom": 15, "magnetic_order": "none"}, "notes_on_the_results": {"notes": ["Without the coupling, neither edge is a threefold level that lies clear of the other bands, so no split-off energy is given."]}, "run_times": {"this_property": ["r²SCAN single point, 2 runs (14 atoms): 15 s (5×5×5 k-mesh) and 17 s (3×3×3 k-mesh) on 4 vCPUs.", "r²SCAN single point with band energies (14 atoms, 3×3×3 k-mesh, bands at 37 k-points): 19 s on 16 vCPUs (Intel Xeon).", "r²SCAN single point with band energies, 2 runs (14 atoms, 3×3×3 k-mesh): 23 s (bands at 6 k-points) and 36 s (bands at 21 k-points) on 4 vCPUs (Intel Xeon).", "r²SCAN+SOC single point with band energies (14 atoms, 3×3×3 k-mesh, with a search for the band edges over many further k-points): 17 s on 16 vCPUs (Intel Xeon).", "Together these used 16 vCPU-minutes."]}}